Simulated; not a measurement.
{"formula": "FeHfSbO6", "space_group": "P4_2nm", "property": "a calculation that gave no result", "of": {"calculation": "a slab", "settings": {"faces": 3, "most_electrons": 3000, "hybrid_electrons": 1650, "states": true, "thickness": 12, "hybrid": true}, "face": "(1 0 1)", "cut": "2 of 2"}, "method": {"name": "a slab, for the crystal as relaxed in r²SCAN+U (U = 2.5 eV on Fe)", "program": "dft"}, "notes": ["The remaining notes are on the crystal's structure and ground state.", "In our tests on oxides, the gap in r²SCAN with a U missed measured ones by 0.5 eV on average, and was about as often too wide as too narrow.", "r²SCAN+U can choose the wrong magnetic order, or give one to a crystal that really has none."], "structure": {"cell": {"a": 4.722, "c": 9.38}, "sites": [["Fe", "2a", 0, 0, 0], ["Hf", "2a", 0, 0, 0.3309], ["Sb", "2a", 0, 0, 0.6662], ["O", "4c", 0.1892, 0.1892, 0.8293], ["O", "4c", 0.1957, 0.1957, 0.5063], ["O", "4c", 0.2018, 0.2018, 0.1645]], "relaxed_in": "r²SCAN+U (U = 2.5 eV on Fe)", "starting_structure": "a guess, made by putting other elements into another crystal's structure, and relaxing or resizing it with learned potentials"}, "ground_state": {"method": "r²SCAN+U", "program": "dft", "energy_above_hull_meV_per_atom": 25, "magnetic_order": "antiferromagnetic"}, "notes_on_the_results": {"notes": ["The slab of (1 0 1) gave no values. A run needed more time or memory than it was given."]}, "run_times": {"this_calculation": ["The learned potential PET-OMat, first guess at the structure, which DFT may not use (36 atoms): 17 s on 4 vCPUs (AMD EPYC).", "The learned potential PET-OMat, screening and relaxations of candidate slabs, 5 runs: from 7 s (at most 96 atoms) to 8.6 min (at most 193 atoms, 9 faces) on 16 vCPUs (AMD EPYC), summing to 16 min.", "r²SCAN+U relaxation in a fixed cell, 5 runs (spin-polarised, cell with vacuum): from 2.9 min (72 atoms, 8 k-points, 6 steps) to 11 min (108 atoms, 4 k-points, 11 steps) on 16 vCPUs, summing to 33 min.", "r²SCAN+U relaxation in a fixed cell (180 atoms, 9 k-points, spin-polarised, cell with vacuum, 15 steps): 47 min on 32 vCPUs (Intel Xeon).", "r²SCAN+U single point, 15 runs (spin-polarised): from 23 s (36 atoms, 72 k-points) to 12 min (180 atoms, 6 k-points, cell with vacuum) on 16 vCPUs, summing to 58 min.", "r²SCAN+U single point (180 atoms, 36 k-points, spin-polarised, cell with vacuum): 25 min on 32 vCPUs (Intel Xeon).", "r²SCAN+U single point with band energies, 4 runs (spin-polarised): from 25 s (36 atoms, 45 k-points, bands at 1 k-point) to 71 min (216 atoms, 6 k-points, bands at 14 k-points, cell with vacuum) on 16 vCPUs (Intel Xeon), summing to 2.1 h.", "HSE06 single point with band energies (36 atoms, 45 k-points, bands at 1 k-point, spin-polarised): 2.2 min on 32 vCPUs (Intel Xeon).", "HSE06 single point, 3 runs (spin-polarised, cell with vacuum): from 3.7 min (72 atoms, 6 k-points) to 26 min (108 atoms, 4 k-points) on 16 vCPUs, summing to 47 min.", "r²SCAN+U single point, with its SCF unconverged, 2 runs (180 atoms, 6 k-points, spin-polarised, cell with vacuum): 2.4 to 4.0 h each on 32 vCPUs (Intel Xeon).", "r²SCAN+U single point, out of memory (180 atoms, 6 k-points, spin-polarised, cell with vacuum): 38 s on 32 vCPUs (Intel Xeon).", "Together these used 316 vCPU-hours."]}}